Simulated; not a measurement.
{"formula": "Rb2Hg2SnI4", "space_group": "I4/mmm", "property": "relaxed structure and formation energy", "method": {"name": "r²SCAN+rVV10", "program": "our DFT code"}, "notes": ["A learned potential took the relaxation's first steps, and DFT finished it. No distortion of lower symmetry was looked for, except any that an order of spins or orbitals brings, so the crystal may be unstable against one.", "The values with spin–orbit coupling rest on a further run, with no atom moved. All the others leave it out. In our tests on six compounds, our DFT code and VASP differed by 0.01 eV per atom on average in the coupling's effect on the formation energy.", "The hull is built from a list of measured and predicted phases of these elements, in the same method. Most of those were relaxed by a learned potential and then loosely by DFT, which in a few left the potential's cell as it was.", "Our list of phases has no other structure of this formula, so none was compared."], "caution": "Some of these results are doubtful; see the notes after them.", "values": {"formation_energy_eV_per_atom": -0.913, "energy_above_hull_meV_per_atom": 40, "cohesive_energy_eV_per_atom": 2.29, "band_gap_eV": 0.0, "states_at_fermi_level_per_eV_per_atom": 0.05, "unenhanced_sommerfeld_coefficient_mJ_per_K2_per_mol_of_atoms": 0.12, "density_g_per_cm3": 5.7, "volume_Å3_per_atom": 38.78, "magnetic_order": "none", "formation_energy_with_spin_orbit_eV_per_atom": -0.892, "band_gap_with_spin_orbit_eV": 0.0, "states_at_fermi_level_with_spin_orbit_per_eV_per_atom": 0.07, "dimensions_of_bonding": 3, "is_polar": false, "nearest_neighbours_Å": {"Hg–Sn": 2.92, "Sn–I": 3.1, "Rb–I": 3.84}, "neighbours": {"Rb": "8 I at 3.84 Å [RbI₈ cube]", "Hg": "1 Sn at 2.92 Å, 1 Hg at 2.96 Å (Sn–Hg–Hg 180°) and 4 I at 3.52 Å [HgI₄, all to one side, with angles of 80 and 130°]", "Sn": "2 Hg at 2.92 Å and 4 I at 3.10 Å", "I": "1 Sn at 3.10 Å, 2 Hg at 3.52 Å and 4 Rb at 3.84 Å"}, "lowest_mixture_of_other_formulas": [{"formula": "Rb4SnI6", "space_group": "R-3c", "share_of_atoms": 0.407, "formation_energy_eV_per_atom": -1.405, "structure_is_from": "Alexandria"}, {"formula": "RbSnI3", "space_group": "Pnma", "share_of_atoms": 0.37, "formation_energy_eV_per_atom": -1.028, "structure_is_from": "the Materials Project"}, {"formula": "Hg", "share_of_atoms": 0.222}], "energy_above_that_mixture_meV_per_atom": 40}, "structure": {"cell": {"a": 8.913, "c": 8.788}, "sites": [["Rb", "4d", 0, 0.5, 0.25], ["Hg", "4e", 0, 0, 0.3319], ["Sn", "2a", 0, 0, 0], ["I", "8h", 0.2461, 0.2461, 0]], "relaxed_in": "r²SCAN+rVV10", "before_relaxation": {"source": "a calculated one from the Alexandria database", "space_group": "I4/mmm", "cell": {"a": 9.084, "c": 9.194}, "sites": [["Rb", "4d", 0, 0.5, 0.25], ["Hg", "4e", 0, 0, 0.3286], ["Sn", "2a", 0, 0, 0], ["I", "8h", 0.2447, 0.2447, 0]]}}, "notes_on_the_results": {"notes": ["The states at the Fermi level are averaged over about 0.1 eV. Its bands overlap so little that this average may be what gives it most of them, so they and the Sommerfeld coefficient are only rough.", "Through its 4 I, Hg shares a face with 1 Hg, and corners with 4 Sn. Through its 4 I, Sn shares corners with 8 Hg. That count leaves out Rb.", "The formation energy is relative to bcc Rb, solid Hg, grey Sn and solid I₂.", "No lower state came from starting with parallel spins.", "It has no gap, as the valence and conduction bands overlap, by at least 0.15 eV.", "With spin–orbit coupling it has no gap, as the valence and conduction bands overlap by at least 0.25 eV. Without it there is none, as they overlap by at least 0.15 eV. The two overlaps come from different k-points, so a change in them needn't all be the coupling's.", "Its bands, in r²SCAN+rVV10, touch or overlap only slightly, and that functional can close a real gap."], "on_the_method": {"known_error": "On compounds with a large volume per atom in our tests, it missed measured formation enthalpies by 0.06 eV per atom and volumes by 1.7% on average. Its competing phases and elements may have used any of our builds. Put on one zero, their energies agreed within 0.13 meV per atom in nine of ten, but about one magnetic run in fifty ended in another state."}}, "run_times": {"relaxation_and_ground_state": ["The learned potential PET-MAD, first guess at the structure, which DFT may not use (9 atoms): 10 s on 4 vCPUs (AMD EPYC).", "Our DFT code, r²SCAN+rVV10 single point, 5 runs (9 atoms): from 15 s (5×5×5 k-mesh, light settings) to 23 s (5×5×5 k-mesh, spin-polarised, light settings) on 4 vCPUs (Intel Xeon), summing to 88 s.", "Our DFT code, r²SCAN+rVV10 relaxation (9 atoms, 4×4×4 k-mesh, 6 steps): 31 s on 4 vCPUs (Intel Xeon).", "Our DFT code, r²SCAN+rVV10 relaxation, 2 runs (9 atoms): 11 s (5×5×5 k-mesh, 6 steps) and 18 s (256 k-points, 5 steps) on 16 vCPUs (Intel Xeon).", "Our DFT code, r²SCAN+rVV10 single point with band energies, 2 runs (9 atoms, 5×5×5 k-mesh): 8 s (bands at 95 k-points) and 23 s (bands at 196 k-points) on 16 vCPUs.", "Our DFT code, r²SCAN+rVV10 single point with band energies (9 atoms, 5×5×5 k-mesh, bands at 11 k-points): 21 s on 4 vCPUs (Intel Xeon).", "Our DFT code, r²SCAN+rVV10 single point with density of states (9 atoms, 4×4×4 k-mesh, 8×8×8 k-mesh for the density of states): 10 s on 16 vCPUs (Intel Xeon).", "Our DFT code, r²SCAN+rVV10+SOC single point with density of states (9 atoms, 4×4×4 k-mesh, 8×8×8 k-mesh for the density of states): 51 s on 16 vCPUs (Intel Xeon).", "Our DFT code, r²SCAN+rVV10+SOC single point with band energies (9 atoms, 4×4×4 k-mesh, bands at 9 k-points): 6 s on 16 vCPUs (AMD EPYC).", "Together these used 44 vCPU-minutes."]}}